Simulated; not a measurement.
{"formula": "CuHgTeCl", "space_group": "Pbam", "property": "electric field gradients and quadrupole couplings", "method": {"name": "r²SCAN+rVV10", "program": "dft", "known_error": "These runs use's own PAW data, which differ from the ground state's."}, "notes": ["The gradients are for atoms at rest. Vzz is the tensor's principal value of largest size. A coupling is the size of eQVzz/h, for the isotope's tabulated quadrupole moment Q (Stone, IAEA, INDC(NDS)-0833, 2021).", "Spin–orbit coupling is left out, which can move the gradients at and beside Hg and Te. In our tests it moved some heavy elements' by next to nothing, and Bi's in Bi₂Se₃ by over half.", "We haven't compared a gradient at Hg with measurement, so the known error doesn't cover it.", "The remaining notes are on the crystal's structure and ground state.", "r²SCAN binds monovalent Cu in halides too weakly against divalent Cu and the metal, by 0.3 to 0.5 eV for each Cu atom in our tests against measurement. So it makes the real CuCl, CuBr and CuI unstable, and halides with less Cu too stable.", "r²SCAN+rVV10 puts Cu's and Ag's filled d levels too high, so such a compound's gap is typically 0.6 to 1.1 eV too narrow, and can close."], "structure": {"cell": {"a": 7.226, "b": 13.183, "c": 4.436}, "sites": [["Cu", "4g", 0.195, 0.011, 0], ["Hg", "4h", 0.056, 0.7467, 0.5], ["Te", "4h", 0.187, 0.0987, 0.5], ["Cl", "4g", 0.1918, 0.3545, 0]], "relaxed_in": "r²SCAN+rVV10", "starting_structure": "a calculated one, made by putting other elements into a structure from the Materials Project or the Crystallography Open Database and relaxing it with the learned potential PET-OMat"}, "values": {"sites": {"Cu": {"Vzz_1e21_V_per_m2": 9.11, "asymmetry": 0.36, "isotope": "63Cu", "quadrupole_coupling_size_MHz": 48.5, "highest_NQR_line_MHz": 24.7}, "Hg": {"Vzz_1e21_V_per_m2": -53.1, "asymmetry": 0.0, "Vzz_axis": "towards a neighbouring Te", "isotope": "201Hg", "quadrupole_coupling_size_MHz": 497, "highest_NQR_line_MHz": 249}, "Te": {"Vzz_1e21_V_per_m2": -33.4, "asymmetry": 0.07}, "Cl": {"Vzz_1e21_V_per_m2": 7.39, "asymmetry": 0.01, "isotope": "35Cl", "quadrupole_coupling_size_MHz": 14.6, "highest_NQR_line_MHz": 7.3}}}, "ground_state": {"method": "r²SCAN+rVV10", "program": "dft", "energy_above_hull_meV_per_atom": 33, "magnetic_order": "none"}, "notes_on_the_results": {"notes": ["Among the atoms of Hg, Vzz lies along 2 different directions."]}, "run_times": {"this_property": ["r²SCAN+rVV10 single point with electric field gradients (16 atoms, 135 k-points): 37 s on 4 vCPUs (Intel Xeon)."]}}